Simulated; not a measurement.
{"formula": "La6GeS5", "space_group": "C2/m", "property": "optical response and colour of a metal", "method": {"name": "r²SCAN+rVV10", "program": "dft", "known_error": "In our tests on 21 metals, its reflectance near 633 nm missed the measured one by 4 percentage points in the median, but by 19 to 28 in copper, TiN and AuAl₂, and in an earlier test by 38 in VN."}, "notes": ["The spectrum is that of independent particles, without local fields or spin–orbit coupling. The free electrons' damping isn't calculated, but taken as 0.1 eV. The transitions between bands are smeared by 0.1 eV, and their lifetimes, which would smooth peaks and dips, are left out.", "A reflectance is a flat surface's at normal incidence, and the colour is that of its mirror reflection in daylight. They and ε are means over polarisations. The film is free-standing and has that mean ε, and the sunlight is AM1.5G. The sphere is far smaller than the wavelength, and a value for a range is a mean over photon energy.", "r²SCAN+rVV10 misplaces the f levels of La, so the transitions from or to them are unreliable.", "The lowest plasmon is taken as the first energy at which ε₁ rises through zero with an ε₂ under 2, or under 5 if that zero is sharp. The strongest peak of energy loss can lie far higher. Over 8 eV ε₁ often grazes zero, so the plasmon can be many eV wide, and another zero could have counted. Its energy hasn't been tested against measurement."], "structure": {"cell": {"a": 7.272, "b": 12.598, "c": 7.282, "beta": 109.45}, "sites": [["La", "4i", 0.2514, 0, 0.7498], ["La", "8j", 0.2492, 0.3328, 0.7493], ["Ge", "2a", 0, 0, 0], ["S", "2d", 0, 0.5, 0.5], ["S", "4g", 0, 0.333, 0], ["S", "4h", 0, 0.1652, 0.5]], "relaxed_in": "r²SCAN+rVV10", "starting_structure": "a calculated one from the Alexandria database"}, "values": {"unscreened_plasma_energy_of_free_electrons_eV": 4.31, "least_unscreened_plasma_energy_over_polarisations_eV": 4.18, "polarisation_of_plasmon_and_onset": "none, as they are those of the mean ε", "lowest_plasmon_eV": 11.95, "interband_onset_eV": null, "reflectance_percent": {"450 nm": 21, "550 nm": 24, "633 nm": 30, "650 nm": 30}, "permittivity_at_633_nm": {"ε1": 1.0, "ε2": 5.8}, "interband_ε2": {"0.5 eV": 13, "0.75 eV": 3.6, "1 eV": 1.9, "1.25 eV": 1.4, "1.5 eV": 2.0, "2 eV": 5.4, "3 eV": 4.3, "5 eV": 4.5}, "colour_CIELAB": {"L*": 57, "a*": 7, "b*": 6, "C*": 9}, "sunlight_absorbed_by_an_opaque_piece_percent": 54, "daylight_through_a_10_nm_film_percent": 63, "width_of_hyperbolic_range_eV": 0.0, "absorption_of_a_small_sphere_in_water_um2_per_um3": {"400 to 700 nm": 22, "700 to 1350 nm": 21}, "mean_interband_ε2_from_800_to_2500_nm": 3.2}, "ground_state": {"method": "r²SCAN+rVV10", "program": "dft", "energy_above_hull_meV_per_atom": 4, "magnetic_order": "none"}, "notes_on_the_results": {"notes": ["The free electrons' plasma energy is 4.31 eV (4.4 at 37° from c, 4.3 at 17° from a and 4.2 along b). The mean ε₁ first rises through zero at 1.53 eV, but with an ε₂ of 2.9 that is too damped to count as a plasmon. With such a loss a zero counts only if its width is under a fifth of its energy, and this one's width is 0.31 eV. The lowest zero that is sharp, or has little loss, is the plasmon at 11.95 eV.", "Up to 8 eV, the mean ε₂ of the transitions between bands has local peaks of 5.7 at 1.9 eV and 9.0 at 5.7 eV. It is already over 1 at 0.3 eV, the lowest energy that is looked at, so no onset is given. A clear window, in which it stays under 1 just above the plasmon, is looked for only where the plasmon lies under 5 eV.", "At 633 nm, depending on the polarisation, the reflectance runs from 28 to 31%, a contrast of 3 points.", "Between 0.5 and 5 eV, a small sphere of it in water absorbs with its most prominent peak at 1.39 eV, where its cross-section for each volume is 75 μm² per μm³ and ε is −3.4 + 1.9i. The sphere's plasmon needs ε₁ near −3.5 and a small ε₂.", "From 7.79 eV to 7.85 eV, ε₁ is negative for one polarisation and positive for another. But to count as hyperbolic it has to be larger in size than ε₂ in both, and no such range is 0.05 eV wide. Within that stretch it comes nearest at 7.82 eV, where ε is −0.23 + 7.0i nearly perpendicular to the ab plane and 0.18 + 6.8i along b."]}, "run_times": {"this_property": ["r²SCAN+rVV10 single point with independent-particle optics (12 atoms, 192 k-points, 217 bands, k·p interpolation between the k-points): 1.9 min on 16 vCPUs (AMD EPYC)."]}}